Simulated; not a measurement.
{"formula": "SrAgTeF", "space_group": "P4/nmm", "property": "electric field gradients and quadrupole couplings", "method": {"name": "r²SCAN", "program": "dft", "known_error": "In our tests on 74 crystals, 83 quadrupole couplings of various elements lay typically 10% from the measured ones, and within 25% four times in five, though small ones can be far off."}, "notes": ["The gradients are for atoms at rest. Vzz is the tensor's principal value of largest size. A coupling is the size of eQVzz/h, for the isotope's tabulated quadrupole moment Q (Stone, IAEA, INDC(NDS)-0833, 2021).", "Spin–orbit coupling is left out, which can move the gradients at and beside Te. In our tests it moved some heavy elements' by next to nothing, and Bi's in Bi₂Se₃ by over half.", "The remaining notes are on the crystal's structure and ground state.", "r²SCAN puts Cu's and Ag's filled d levels too high, so such a compound's gap is typically 0.6 to 1.1 eV too narrow, and can close.", "With spin–orbit coupling a gap in r²SCAN is usually too narrow, so it needn't be nearer the real one than the gap without."], "structure": {"origin_choice": 2, "cell": {"a": 4.333, "c": 9.692}, "sites": [["Ag", "2a", 0.75, 0.25, 0], ["Sr", "2c", 0.25, 0.25, 0.3656], ["Te", "2c", 0.25, 0.25, 0.8013], ["F", "2b", 0.75, 0.25, 0.5]], "relaxed_in": "r²SCAN", "starting_structure": "a calculated one from the Materials Project"}, "values": {"sites": {"Ag": {"Vzz_1e21_V_per_m2": -1.89, "asymmetry": 0.0}, "Sr": {"Vzz_1e21_V_per_m2": 3.74, "asymmetry": 0.0, "Vzz_axis": "along c", "isotope": "87Sr", "quadrupole_coupling_size_MHz": 27.6, "highest_NQR_line_MHz": 4.6}, "Te": {"Vzz_1e21_V_per_m2": 13.5, "asymmetry": 0.0}, "F": {"Vzz_1e21_V_per_m2": -0.72, "asymmetry": 0.0}}}, "ground_state": {"method": "r²SCAN", "program": "dft", "energy_above_hull_meV_per_atom": 0, "magnetic_order": "none"}, "run_times": {"this_property": ["r²SCAN single point with electric field gradients (8 atoms, 216 k-points): 7 s on 4 vCPUs (Intel Xeon)."]}}